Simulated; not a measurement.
{"formula": "La2CoRuO8", "space_group": "P-1", "property": "Bader charges", "method": {"name": "r²SCAN+U (U = 2.3 eV on Co), with Bader's analysis of the density", "program": "our DFT code", "known_error": "In our tests on over 100 crystals, our DFT code's and VASP's mean charges of an element differed by 0.01 e in the median, and by about 0.3 e at most, in perchlorates, where our DFT code's match a calculation with all the electrons."}, "notes": ["Sites are numbered by element in the order of the structure's list, and are given only where an element's atoms differ by 0.05 e or more.", "A Bader charge is not an oxidation state: in a salt it's usually smaller, and in an alloy it also counts how the atoms share the space.", "Our own script averages the atoms' charges, and gives any maximum of the density on a bond between two like atoms of a non-metal or metalloid to those atoms.", "The remaining notes are on the crystal's structure and ground state.", "r²SCAN+U can choose the wrong magnetic order, or give one to a crystal that really has none."], "caution": "The crystal's structure or ground state is in some doubt; see the notes after the results.", "structure": {"cell": {"a": 4.29, "b": 5.206, "c": 6.939, "alpha": 85.26, "beta": 87.86, "gamma": 84.57}, "sites": [["La", "2i", 0.2981, 0.4891, 0.7541], ["Co", "1a", 0, 0, 0], ["Ru", "1b", 0, 0, 0.5], ["O", "2i", 0.1971, 0.0078, 0.7566], ["O", "2i", 0.2062, 0.6817, 0.059], ["O", "2i", 0.1961, 0.2897, 0.3891], ["O", "2i", 0.3158, 0.7794, 0.4297]], "relaxed_in": "r²SCAN+U (U = 2.3 eV on Co)", "starting_structure": "a calculated one from the Alexandria database"}, "values": {"mean_charges_e": {"La": 2.22, "Co": 1.44, "Ru": 2.32, "O": -1.03}, "charges_of_unlike_sites_e": {"O1": -1.05, "O2": -1.2, "O3": -1.0, "O4": -0.85}, "mean_basin_volumes_Å3": {"La": 17.4, "Co": 11.9, "Ru": 8.9, "O": 12.3}}, "ground_state": {"method": "r²SCAN+U", "program": "our DFT code", "energy_above_hull_meV_per_atom": 141, "magnetic_order": "antiferromagnetic"}, "notes_on_the_results": {"notes": ["The remaining notes are on the crystal's structure and ground state.", "The crystal has moments on Ru, which has no U, and in our tests on such compounds the gap in r²SCAN+U was typically a third of HSE06's.", "The ground state leaves out spin–orbit coupling, which is strong on Ru, and can change or remove the moments, and with them the order and any gap."]}, "run_times": {"this_property": ["Our DFT code, r²SCAN+U single point with Bader charges (24 atoms, 140 k-points, spin-polarised): 56 s on 16 vCPUs (AMD EPYC)."]}}